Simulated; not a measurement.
{"formula": "MoSe2", "space_group": "P6_3/mmc", "property": "a dopant's or impurity's charge states, levels and formation energy", "of": {"defect": "Ge on Se's site"}, "series": ["Guests on Se's site in MoSe2 (P6_3/mmc)", "Ge on Se's site in different crystals"], "results": {"r²SCAN+rVV10": {"method": {"name": "r²SCAN+rVV10 supercell at one k-point, searched from several starting structures in PBEsol, corrected for its size, and set against HSE06's band edges, with the energies of the states that are stable or nearly so from a larger supercell of 114 atoms at four k-points", "program": "VASP 6.6.1 for the supercells and the alignment of the band edges, and our DFT code for the host's permittivities, gap in HSE06 and competing phases, with our own scripts for the search, the relaxations and the size correction", "known_error": "As it's run here, against 16 measured levels of s and p elements on a site (12 in Si or Ge), this method was 0.09 eV off on average, or 7% of the gap (34% at worst), where guessing mid-gap is 31% off. That passed our mark. It gave no value for 2 more. The tests of the method as it's run here weren't blind: the calculation, and our rules for which values count, were refined after results on those cases had been seen, though nothing was fitted to them. Formation energies were checked only for 8 interstitial 3d metals in Si, and were 0.43 eV (16%) from measured ones on average, and mostly too low.", "formation_energies": "They are VASP's, all raised by 0.02 eV, which is our DFT code's difference from it on single points at a charge of −1, each with its own elements. That is because VASP's PAW files here are lighter."}, "values": {"host_band_gap_in_HSE06_eV": 1.39, "stable_charges": [0, -1, -2], "further_charges_may_be_stable": true, "transition_levels": [{"charges": "0/-1", "above_valence_band_eV": null, "below_conduction_band_eV": null}, {"charges": "-1/-2", "above_valence_band_eV": 1.02, "below_conduction_band_eV": 0.37}], "formation_energy_with_fermi_level_at_valence_band_top_eV": {"0": null, "-1": 2.47, "-2": 3.49}, "formation_energy_with_fermi_level_in_mid_gap_eV": 1.77, "growth_for_these_energies": {"favours_the_defect": "most", "chemical_potentials_from_elements_at_0_K_eV": {"Ge": 0.0, "Se": -0.86}, "in_equilibrium_with": ["solid MoGe₂ from the Materials Project"]}, "unpaired_electrons": {"0": 0, "-1": 1, "-2": 0}}, "bader_charges": {"method": "Bader's partition of r²SCAN+rVV10's density in our DFT code, on VASP's structures and spins, in units of e. They are usually much smaller than formal charges.", "by_the_cell's_charge": {"0": {"guest": -0.01, "atom_that_it_replaces": -0.53, "nearest_neighbours": [{"element": "Mo", "count": 3, "mean_charge": 0.93, "in_the_perfect_crystal": 1.07}]}, "−1": {"guest": -0.09, "atom_that_it_replaces": -0.53, "nearest_neighbours": [{"element": "Mo", "count": 3, "mean_charge": 0.91, "in_the_perfect_crystal": 1.07}]}, "−2": {"guest": -0.15, "atom_that_it_replaces": -0.53, "nearest_neighbours": [{"element": "Mo", "count": 3, "mean_charge": 0.89, "in_the_perfect_crystal": 1.07}]}}}, "second_code": {"method": "Our DFT code repeated the stable states in r²SCAN+rVV10 as single points on VASP's structures and spins, with its own PAW files and its own energies of the elements. It then searched each for a lower electronic state, with the spin free and the atoms held. The structures, the band edges, any change in a larger supercell and any hydrogen-like estimate are taken from the first calculation, so those aren't checked.", "levels_above_valence_band": {"(−1/−2)": {"VASP_eV": 1.02, "dft_eV": 1.03, "difference_as_percent_of_the_gap": 0.6}}, "formation_energy_from_the_elements_in_mid_gap": {"VASP_eV": 2.62, "dft_eV": 2.64, "difference_as_percent": 0.6}, "search_by_charge": {"0": "It found no state more than 0.05 eV lower.", "−1": "It found no state more than 0.05 eV lower.", "−2": "It found no state more than 0.05 eV lower."}}, "g0w0": {"method": "Our DFT code ran G₀W₀ from r²SCAN, without spin–orbit coupling, on the host's own cell, with a k-mesh of 5×5×2, and on the defect's closed shells, with the supercell's 54 sites and one k-point. A closed shell's quasiparticle gives the level with the atoms held, and our own code corrects that for the cell's size, taking its charge as a point. It also adds the change that treating the layers as dielectric slabs makes to r²SCAN+rVV10's level in that cell. VASP's energy of the relaxation that follows is added where an electron leaves, and subtracted where one arrives. A level that takes several electrons at once is the mean of its steps. These levels weren't converged in the cell's size or checked against measurements, and a d or f level can depend strongly on the functional from which G₀W₀ starts.", "host's_gap_eV": 1.3, "levels": {"(−1/−2)": {"r²SCAN+rVV10's_level_as_percent_of_HSE06's_gap": 73, "G₀W₀'s_level_above_its_valence_band_eV": 1.06, "as_percent_of_its_gap": 81, "steps": [{"from_charge": -2, "to_charge": -1, "G₀W₀'s_level_with_the_atoms_held_eV": 0.91, "r²SCAN+rVV10's_relaxation_energy_eV": 0.14, "change_in_a_larger_supercell_eV": 0.01}]}}}}, "HSE06": {"method": {"name": "HSE06 supercell at one k-point, with the atoms relaxed from where r²SCAN+rVV10 left them after a search in PBEsol, and corrected for its size, with r²SCAN+rVV10's changes of energy in a larger supercell of 114 atoms at four k-points", "program": "Our DFT code, after the semilocal runs in VASP 6.6.1, with our own scripts for the search, the relaxations and the size correction", "known_error": "As it's run here, against 18 measured levels of s and p elements on a site (13 in Si or Ge), this method was 0.08 eV off on average, or 9% of the gap (36% at worst), and mostly too high, where guessing mid-gap is 32% off. That passed our mark. The tests of the method as it's run here weren't blind: the calculation, and our rules for which values count, were refined after results on those cases had been seen, though nothing was fitted to them."}, "values": {"host_band_gap_eV": 1.41, "stable_charges": [0, -1, -2], "transition_levels": [{"charges": "0/-1", "above_valence_band_eV": 0.44, "below_conduction_band_eV": 0.98}, {"charges": "-1/-2", "above_valence_band_eV": 1.0, "below_conduction_band_eV": 0.42}], "capture_of_a_carrier": {"check_of_the_relaxation_energy": {"method": "r²SCAN+rVV10 in VASP, on its own structures, corrected for each cell's size", "in_the_first_supercell_at_one_k_point_eV": 0.12, "in_114_atoms_with_four_k_points_eV": 0.16}, "charge_before": 0, "captures": "electron", "zero_phonon_line_eV": 0.98, "relaxation_energy_eV": 0.22, "mean_phonon_energy_meV": 25, "huang_rhys_factor": 9.1, "classical_barrier_to_nonradiative_capture_eV": 0.63, "emission_peak_if_radiative_eV": 0.75, "emission_width_at_300_K_eV": 0.26}}}, "DD-RSH-CAM": {"method": {"name": "DD-RSH-CAM supercell at one k-point, with the atoms relaxed from where r²SCAN+rVV10 left them after a search in PBEsol, and corrected for its size, with r²SCAN+rVV10's changes of energy in a larger supercell of 114 atoms at four k-points", "program": "Our DFT code, after the semilocal runs in VASP 6.6.1, with our own scripts for the search, the relaxations and the size correction", "known_error": "As it's run here, against 16 measured levels of s and p elements on a site (13 in Si or Ge), this method was 0.10 eV off on average, or 10% of the gap (42% at worst), and mostly too high, where guessing mid-gap is 31% off. That passed our mark. It gave no value for 2 more. The tests of the method as it's run here weren't blind: the calculation, and our rules for which values count, were refined after results on those cases had been seen, though nothing was fitted to them."}, "values": {"host_band_gap_eV": 1.38, "stable_charges": [0, -1, -2], "transition_levels": [{"charges": "0/-1", "above_valence_band_eV": 0.45, "below_conduction_band_eV": 0.94}, {"charges": "-1/-2", "above_valence_band_eV": 0.96, "below_conduction_band_eV": 0.42}]}}}, "formation_energy_from_the_elements_in_mid_gap": {"about": "The guest comes from its element at 0 K, and any atom that it replaces returns to its own, so no compound limits their chemical potentials. The Fermi level is in the middle of HSE06's gap, and each method has its own lowest charge there. The elements have r²SCAN's structures and magnetic orders in each method, but for weak moments and moves worth under 0.05 eV, and any change that r²SCAN found in a larger supercell is added in each. Unless it's noted otherwise, the r²SCAN and rev-vdW-DF2 values are VASP's, shifted by our DFT code's difference from it on single points in r²SCAN. The HSE06 value comes from the same code and supercells as its levels, with no dispersion forces. The rev-vdW-DF2 value comes from single points in VASP on r²SCAN's structures and spins, at each charge within 0.5 eV of the lowest in r²SCAN. HSE06's and rev-vdW-DF2's formation energies haven't been checked against measurements.", "r²SCAN+rVV10": {"program": "VASP, shifted towards our DFT code", "charge": -1, "energy_eV": 2.64}, "HSE06": {"program": "our DFT code", "charge": -1, "energy_eV": 2.51, "by_charge_with_fermi_level_at_valence_band_top_eV": {"0": 2.78, "−1": 3.22, "−2": 4.21}}, "rev-vdW-DF2": {"program": "VASP, shifted towards our DFT code", "charge": -1, "energy_eV": 2.43}, "agreement": {"on_the_sign": "they agree", "spread_eV": 0.21, "spread_as_percent_of_the_mean_size": 8}}, "explaining_quantities": {"about": "These are for the first supercell, and the charges that came out stable, except those whose energy is only an estimate. Each functional relaxes from the last one's structure, and stops once it's predicted to gain under 8 meV more (16 in r²SCAN, after its first step), so distances may be a few hundredths of an Å off its own minimum, or still the last one's. One k-point can split bonds that should be equal, by as much as 6% for a soft centre in a narrow gap, and so a splitting of that size doesn't show a real distortion. A guest's move off its site may be false too. Orbitals are Kohn–Sham ones at the supercell's one k-point, which misses the band edges, and count from that functional's own valence-band top with no correction for the cell's charge, so they aren't transition levels. The nearest atoms needn't all be bonded.", "host_band_edges_on_r²SCAN+rVV10's_structure_with_the_mean_potentials_aligned": {"r²SCAN+rVV10": {"valence_band_top_eV": 0.0, "conduction_band_bottom_eV": 0.98}, "HSE06": {"valence_band_top_eV": -0.24, "conduction_band_bottom_eV": 1.15}}, "host_static_permittivity_in_r²SCAN_principal_values": [6.8, 16.4, 16.4], "r²SCAN+rVV10": {"moments_and_shares": "within VASP's atomic spheres", "nearest_atoms_of_the_replaced_atom_Å": {"Mo": [2.52, 2.53, 2.53]}, "by_charge": {"0": {"is_settled": false, "nearest_atoms_Å": {"Mo": [2.48, 2.49, 2.49]}, "guest_off_its_site_Å": 0.03, "largest_move_of_a_host_atom_Å": 0.18, "the_cell's_moment_μB": 0, "highest_filled_orbital": {"eV": -0.23, "percent_on_the_guest": 7}, "lowest_empty_orbital": {"eV": 0.41, "percent_on_the_guest": 22}}, "-1": {"no_atom_moved_in_this_functional": true, "nearest_atoms_Å": {"Mo": [2.54, 2.56, 2.56]}, "guest_off_its_site_Å": 0.04, "largest_move_of_a_host_atom_Å": 0.08, "the_cell's_moment_μB": 1, "moment_on_the_guest_μB": 0.25, "highest_filled_orbital": {"eV": 0.2, "percent_on_the_guest": 14}, "lowest_empty_orbital": {"eV": 0.78, "percent_on_the_guest": 23}}, "-2": {"no_atom_moved_in_this_functional": true, "nearest_atoms_Å": {"Mo": [2.62, 2.63, 2.64]}, "guest_off_its_site_Å": 0.17, "largest_move_of_a_host_atom_Å": 0.04, "the_cell's_moment_μB": 0, "highest_filled_orbital": {"eV": 0.51, "percent_on_the_guest": 20}, "lowest_empty_orbital": {"eV": 1.27, "percent_on_the_guest": 0}}}}, "HSE06": {"moments_and_shares": "Hirshfeld's and Voronoi's, in our DFT code", "nearest_atoms_of_the_replaced_atom_Å": {"Mo": [2.51, 2.51, 2.52]}, "by_charge": {"0": {"nearest_atoms_Å": {"Mo": [2.45, 2.46, 2.46], "Se": [2.93]}, "guest_off_its_site_Å": 0.16, "largest_move_of_a_host_atom_Å": 0.18, "the_cell's_moment_μB": 0, "highest_filled_orbital": {"eV": -0.26, "percent_on_the_guest": 4}, "lowest_empty_orbital": {"eV": 0.89, "percent_on_the_guest": 33}}, "-1": {"nearest_atoms_Å": {"Mo": [2.52, 2.53, 2.54]}, "guest_off_its_site_Å": 0.02, "largest_move_of_a_host_atom_Å": 0.08, "the_cell's_moment_μB": 1, "moment_on_the_guest_μB": 0.42, "highest_filled_orbital": {"eV": 0.22, "percent_on_the_guest": 20}, "lowest_empty_orbital": {"eV": 1.25, "percent_on_the_guest": 31}}, "-2": {"no_atom_moved_in_this_functional": true, "nearest_atoms_Å": {"Mo": [2.61, 2.62, 2.63]}, "guest_off_its_site_Å": 0.17, "largest_move_of_a_host_atom_Å": 0.04, "the_cell's_moment_μB": 0, "highest_filled_orbital": {"eV": 0.58, "percent_on_the_guest": 29}, "lowest_empty_orbital": {"eV": 1.64, "percent_on_the_guest": 0}}}}, "DD-RSH-CAM": {"moments_and_shares": "Hirshfeld's and Voronoi's, in our DFT code", "nearest_atoms_of_the_replaced_atom_Å": {"Mo": [2.51, 2.52, 2.52]}, "by_charge": {"0": {"nearest_atoms_Å": {"Mo": [2.47, 2.48, 2.48], "Se": [3.04]}, "guest_off_its_site_Å": 0.05, "largest_move_of_a_host_atom_Å": 0.19, "the_cell's_moment_μB": 0, "highest_filled_orbital": {"eV": -0.24, "percent_on_the_guest": 6}, "lowest_empty_orbital": {"eV": 0.79, "percent_on_the_guest": 31}}, "-1": {"no_atom_moved_in_this_functional": true, "nearest_atoms_Å": {"Mo": [2.53, 2.54, 2.55]}, "guest_off_its_site_Å": 0.04, "largest_move_of_a_host_atom_Å": 0.08, "the_cell's_moment_μB": 1, "moment_on_the_guest_μB": 0.39, "highest_filled_orbital": {"eV": 0.24, "percent_on_the_guest": 22}, "lowest_empty_orbital": {"eV": 1.14, "percent_on_the_guest": 31}}, "-2": {"no_atom_moved_in_this_functional": true, "nearest_atoms_Å": {"Mo": [2.61, 2.62, 2.63]}, "guest_off_its_site_Å": 0.17, "largest_move_of_a_host_atom_Å": 0.04, "the_cell's_moment_μB": 0, "highest_filled_orbital": {"eV": 0.57, "percent_on_the_guest": 29}, "lowest_empty_orbital": {"eV": 1.63, "percent_on_the_guest": 0}}}}}, "structure": {"host": {"relaxed_in": "r²SCAN+rVV10", "relaxed_by": "our DFT code", "cell": {"a": 3.305, "c": 13.093}, "sites": [["Mo", "2c", "1/3", "2/3", 0.25], ["Se", "4f", "1/3", "2/3", 0.6234]], "starting_structure": "a calculated one from the Materials Project"}, "defect_in_r²SCAN+rVV10": {"supercell_vectors_Å": [[9.916, 0.0, 0.0], [4.958, 8.588, 0.0], [0.0, 0.0, 13.093]], "the_16_nearest_atoms_from_the_guest_by_charge_Å": {"0, not settled": [["Mo", -1.7, -0.98, 1.51], ["Mo", 1.71, -1.0, 1.51], ["Mo", -0.01, 1.98, 1.51], ["Se", 0.0, 0.0, 3.11], ["Se", 3.31, -0.01, -0.14], ["Se", 1.65, 2.86, -0.14], ["Se", -3.32, -0.01, -0.14], ["Se", -1.67, 2.87, -0.14], ["Se", -1.67, -2.88, -0.14], ["Se", 1.65, -2.89, -0.14], ["Se", -0.01, 1.89, -3.24], ["Se", 1.63, -0.95, -3.24], ["Se", -1.64, -0.95, -3.24], ["Mo", 3.3, 1.91, 1.51], ["Mo", -3.31, 1.9, 1.51], ["Mo", 0.0, -3.82, 1.51]], "-1": [["Mo", -1.67, -0.96, 1.66], ["Mo", 1.68, -0.97, 1.66], ["Mo", 0.0, 1.95, 1.66], ["Se", 0.0, 0.0, 3.27], ["Se", 3.29, 0.0, 0.0], ["Se", 1.65, 2.85, 0.0], ["Se", -3.3, 0.0, -0.01], ["Se", -1.65, -2.86, 0.0], ["Se", -1.66, 2.86, 0.0], ["Se", 1.65, -2.87, 0.0], ["Se", -1.63, -0.94, -3.16], ["Se", 1.65, -0.94, -3.16], ["Se", 0.01, 1.9, -3.16], ["Mo", 0.0, -3.82, 1.65], ["Mo", -3.31, 1.91, 1.65], ["Mo", 3.31, 1.91, 1.65]], "-2": [["Mo", -1.64, -0.94, 1.82], ["Mo", 1.65, -0.95, 1.82], ["Mo", 0.0, 1.91, 1.82], ["Se", -3.28, 0.0, 0.14], ["Se", 3.28, 0.0, 0.15], ["Se", -1.64, -2.84, 0.15], ["Se", 1.64, 2.84, 0.15], ["Se", 1.64, -2.85, 0.16], ["Se", -1.65, 2.85, 0.16], ["Se", 0.0, 0.0, 3.45], ["Se", -1.64, -0.95, -3.03], ["Se", 1.65, -0.94, -3.03], ["Se", 0.01, 1.9, -3.03], ["Mo", 0.0, -3.82, 1.81], ["Mo", -3.31, 1.92, 1.8], ["Mo", 3.32, 1.92, 1.8]]}}}, "notes": {"on all the methods": ["Charges from +2 to −2 were calculated, in a supercell of 54 atoms whose images lie 9.9 Å apart. There, at one mean-value k-point, away from Γ, VASP relaxed 36 defect structures with PBEsol, and then, with r²SCAN+rVV10, the best at each charge that the defect held. A relaxation stops, often at its first step in the second functional, once it is predicted to gain under 4 meV more in the first or 8 meV in the second (16 after its first step), and that gain is counted. One that runs out of steps may have up to 50 meV left. The size correction (after Kumagai and Oba) uses a static permittivity of 6.8 to 16.4 by axis. That correction takes the crystal as uniform, and served for the search's comparisons of sites, structures and spins in PBEsol and r²SCAN+rVV10, and for relaxation energies. For the formation energies and levels it was then replaced, in each functional and supercell, by a like correction for a Gaussian charge in a stack of dielectric slabs, one for each layer, with 0.6 Å of vacuum between them and the same overall permittivities. That includes a dipole across the nearest gap between layers, whose size was matched to the far atoms' potentials. None of the tests against measurements used the slabs. Of the structures in PBEsol, 12 began from random distortions, at charges of 0, −1 and −2. Where PBEsol left other forms near the best there, the lowest few were relaxed in r²SCAN+rVV10 too. Last, two in PBEsol began from the best structure of a nearby charge. That stage found no clearly lower state that is counted. Afterwards the best structure was relaxed again in r²SCAN+rVV10 with another net moment: 1 μB at +1. Such starting structures were picked by the spins that the search, a hybrid or a second code had found in a first pass, by close d orbitals, or by the next charge's new spin. That gave a lower state, in the first supercell by 0.15 eV at +1 (from 3 to 1 μB).", "Each layer's mean position in its plane was held, since in a supercell one defect can make whole layers slide, as it couldn't in a large crystal.", "Only the nearest neighbours are listed, so longer bonds may be left out.", "Every value leaves out spin–orbit coupling, which in r²SCAN+rVV10 hardly changes the host's gap.", "The host was relaxed with its symmetry kept. On a coarser k-mesh that both codes took, VASP's gap with the supercell's PAW files differs from our DFT code's in HSE06 by −0.001 eV (−0.1%), and in DD-RSH-CAM by +0.014 eV (+1.0%).", "DD-RSH-CAM's share of exact exchange comes from the electronic permittivity in r²SCAN, and wasn't made self-consistent. Fitted to the screening in the random-phase approximation on r²SCAN's bands, its inverse range is 1.35 Å⁻¹.", "The search can still miss a lower structure. In 91 settled defects of a random sample, twelve further random starting structures at each charge that they held lowered the least energy at some Fermi level by over 0.1 eV in 11, in r²SCAN's first supercell. The median of those falls was 0.4 eV (17% of the gap), and the largest 1.9 eV. Counting unstable charges too, 27 of 424 states fell by over 0.1 eV. This record's values include no such further random structures.", "To scale any error here, 0.1 eV is 7.2% of this crystal's gap in HSE06. The tests and other runs of ours that the methods' notes cite mostly used earlier builds of the programs."], "on r²SCAN+rVV10": ["Aligned by the mean electrostatic potential, HSE06's valence-band top lies 0.24 eV below r²SCAN+rVV10's, and its conduction-band bottom 0.18 eV above r²SCAN+rVV10's, whose gap is 0.98 eV with the supercell's settings. Unless it is said below, a deep level stays put while those edges move, so its depth changes by that edge's shift.", "With r²SCAN+rVV10, VASP also relaxed the states that are stable or nearly so in a larger supercell, of 114 atoms whose images lie 14.4 Å apart, and corrected them likewise. That changed their energies by −0.01 eV at 0, +0.01 eV at −1 and +0.01 eV at −2. In that cell they and the perfect crystal were last relaxed with four k-points in place of one, which by itself changed their energies by up to 0.02 eV. The results include those changes, while the structures and the relaxation that follows a capture are the first cell's. Any other charge takes the change of the nearest one that was repeated. Counting from the valence-band top, the first cell alone gave (0/−1) at 0.45 eV; (−1/−2) at 1.02 eV. Not all of that is settled.", "It isn't clear whether one of its orbitals shifts with a band edge from r²SCAN to HSE06, which leaves its donor level and its acceptor level unsettled.", "At a charge of −2, it has 3 Mo at 2.63 Å, where Se had 3 Mo at 2.53 Å. At a charge of −1, with one unpaired electron, it has 3 Mo at 2.55 Å, where Se had 3 Mo at 2.53 Å. At a charge of 0, it has 3 Mo at 2.49 Å, where Se had 3 Mo at 2.53 Å.", "At a charge of 0 the defect can capture an electron from the conduction-band bottom, which frees 0.93 eV. Its luminescence isn't settled, since its level (0/−1) turns on whether one of its orbitals moves with a band edge, which is in doubt, so these numbers are only for information. The atoms then move, by 2.6 amu^½ Å in mass-weighted distance, and give 0.12 eV to phonons, so the emission peaks at 0.81 eV. By the forces that set off that motion, the phonons' mean energy is 24 meV, and so the Huang–Rhys factor is 4.9. That makes the band 0.13 eV wide at half its height in the cold, and 0.19 eV at 300 K. The two states' parabolas cross 1.4 eV up, which is the classical barrier to capture without light. Any error in HSE06's gap passes into these energies.", "These further numbers aren't settled. At a charge of −1 the search for a trapped hole found one that is bound by 0.57 eV, but only 20% of it lies on its leading atom. The distortion that traps the hole costs 0.10 eV, so that its light would peak at 0.73 eV.", "These numbers aren't settled, and are only for information. With the Fermi level at the valence-band top, the formation energy came out at 2.96 eV at a charge of +2, 2.59 eV at +1 and 2.00 eV at 0. Counted from the valence-band top, the runs put the level (0/−1) at 0.47 eV.", "The chemical potentials rest on energies at 0 K in r²SCAN+rVV10, by our DFT code, of the elements, the host and any competing phases, each relaxed within its symmetry and searched for lower magnetic states in small cells. Those phases were picked from lists of known and predicted crystals by earlier calculations and learned potentials' estimates, so one may have been missed. Unmeasured cells that seem to be only the host with a little of the guest weren't counted.", "The formation energy depends only on the difference between the two chemical potentials, and other pairs may give the same."], "on HSE06": ["Our DFT code then relaxed the perfect cell and eight of the defect's structures in HSE06, on the same lattice but without dispersion forces. The perfect cell's atoms moved by up to 0.02 Å, which gained 0.16 eV, and the defect's structures were given the same moves beforehand. The valence-band top and the gap of 1.41 eV are HSE06's by our DFT code for the crystal's own cell, whose atoms were relaxed likewise, but on a k-mesh and with its symmetry kept. That widened the gap by 0.02 eV.", "At each structure's end our DFT code searched for a lower electronic state, with the net spin free. The atoms were held in that search, so it can miss a state that is lower only once they have moved. For the states that count it found none more than 0.03 eV lower.", "With r²SCAN+rVV10, VASP also relaxed the states that are stable or nearly so in a larger supercell, of 114 atoms whose images lie 14.4 Å apart, and corrected them likewise. That changed their energies by −0.01 eV at 0, +0.01 eV at −1 and +0.01 eV at −2. In that cell they and the perfect crystal were last relaxed with four k-points in place of one, which by itself changed their energies by up to 0.02 eV. HSE06 wasn't run in that cell, and its energies at those charges are given the same changes. Any other charge takes the change of the nearest one that was repeated.", "As the Fermi level rises through the gap, the defect's charge goes from 0 to −1, then −2. (0/−1) lies 0.44 eV above the valence-band top and 0.98 eV below the conduction-band bottom. (−1/−2) lies 1.00 eV above the valence-band top and 0.42 eV below the conduction-band bottom. No positive state was found to be stable in the gap (though the crossing (+1/0) lies only 0.30 eV inside the valence band).", "Counting from the valence-band top, the study from r²SCAN+rVV10's energies, in HSE06's gap of 1.39 eV on r²SCAN's structure, has (0/−1) at 0.47 eV; (−1/−2) at 1.02 eV. Not all of that study's levels are settled.", "At a charge of −2, it has 3 Mo at 2.62 Å, where Se had 3 Mo at 2.51 Å. At a charge of −1, with one unpaired electron and 37% of the atoms' spin on one Ge, it has 3 Mo at 2.53 Å, where Se had 3 Mo at 2.51 Å. At a charge of 0, it has 3 Mo at 2.45 Å and 1 Se at 2.93 Å, where Se had 3 Mo at 2.51 Å.", "The defect's own relaxation in HSE06 gained 0.02 eV at +2, 0.05 eV at +1, 0.04 eV at 0, 0.01 eV at −1 and 0.00 eV at −2.", "At a charge of 0 the defect can capture an electron from the conduction-band bottom, which frees 0.98 eV. The atoms then move, by 2.6 amu^½ Å in mass-weighted distance, and give 0.22 eV to phonons, so the emission peaks at 0.75 eV. By the forces that set off that motion, the phonons' mean energy is 25 meV, and so the Huang–Rhys factor is 9.1. That makes the band 0.17 eV wide at half its height in the cold, and 0.26 eV at 300 K. The two states' parabolas cross 0.63 eV up, which is the classical barrier to capture without light. Any error in HSE06's gap passes into these energies. Stiff modes rule the phonons' mean energy, so the Huang–Rhys factor is a lower bound. This hybrid's light, as it's calculated here, wasn't checked against measurement."], "on DD-RSH-CAM": ["Our DFT code then relaxed the perfect cell and eight of the defect's structures in DD-RSH-CAM, on the same lattice but without dispersion forces. The perfect cell's atoms moved by up to 0.02 Å, which gained 0.14 eV, and the defect's structures were given the same moves beforehand. That widened the gap by 0.02 eV. DD-RSH-CAM's share of exact exchange falls from 100% at short range to 8% at long range, which is the inverse of the crystal's electronic permittivity, and is half way between at 0.4 Å. Where a band edge is made of d levels whose shell isn't full, DD-RSH-CAM's gap can be far too wide: by 1 to 3 eV in the monoxides from MnO to NiO (Liu et al., 2020, J. Phys.: Condens. Matter 32, 015502). In our tests it is 0.7 eV too wide in TiO₂, whose shell is empty, and in LiCoO₂, whose cobalt has no moment, it is 6.5 eV where HSE06 gives 4.2.", "At each structure's end our DFT code searched for a lower electronic state, with the net spin free. The atoms were held in that search, so it can miss a state that is lower only once they have moved. For the states that count it found none more than 0.03 eV lower.", "With r²SCAN+rVV10, VASP also relaxed the states that are stable or nearly so in a larger supercell, of 114 atoms whose images lie 14.4 Å apart, and corrected them likewise. That changed their energies by −0.01 eV at 0, +0.01 eV at −1 and +0.01 eV at −2. In that cell they and the perfect crystal were last relaxed with four k-points in place of one, which by itself changed their energies by up to 0.02 eV. DD-RSH-CAM wasn't run in that cell, and its energies at those charges are given the same changes. Any other charge takes the change of the nearest one that was repeated.", "As the Fermi level rises through the gap, the defect's charge goes from 0 to −1, then −2. (0/−1) lies 0.45 eV above the valence-band top and 0.94 eV below the conduction-band bottom. (−1/−2) lies 0.96 eV above the valence-band top and 0.42 eV below the conduction-band bottom. No positive state was found to be stable in the gap (though the crossing (+1/0) lies only 0.21 eV inside the valence band).", "Counting from the valence-band top, the study from r²SCAN+rVV10's energies, in HSE06's gap of 1.4 eV, has (0/−1) at 0.47 eV; (−1/−2) at 1.02 eV. That puts (0/−1) 0.93 eV and (−1/−2) 0.37 eV below HSE06's conduction-band bottom. Not all of that study's levels are settled.", "At a charge of −2, it has 3 Mo at 2.62 Å, where Se had 3 Mo at 2.51 Å. At a charge of −1, with one unpaired electron and 33% of the atoms' spin on one Ge, it has 3 Mo at 2.54 Å, where Se had 3 Mo at 2.51 Å. At a charge of 0, it has 3 Mo at 2.48 Å, where Se had 3 Mo at 2.51 Å.", "The defect's own relaxation in DD-RSH-CAM gained 0.01 eV at +2, 0.03 eV at +1, 0.02 eV at 0, 0.00 eV at −1 and 0.00 eV at −2.", "At a charge of 0 the defect can capture an electron from the conduction-band bottom, which frees 0.94 eV. The atoms then move, by 2.5 amu^½ Å in mass-weighted distance, and give 0.12 eV to phonons, so the emission peaks at 0.82 eV. By the forces that set off that motion, the phonons' mean energy is 26 meV, and so the Huang–Rhys factor is 4.7. That makes the band 0.13 eV wide at half its height in the cold, and 0.19 eV at 300 K. The two states' parabolas cross 1.4 eV up, which is the classical barrier to capture without light. Any error in DD-RSH-CAM's gap passes into these energies. Stiff modes rule the phonons' mean energy, so the Huang–Rhys factor is a lower bound. This hybrid's light, as it's calculated here, wasn't checked against measurement."]}, "run_times": ["HSE06 single point, with a search for lower states, in our DFT code, 2 runs (54 atoms): 351 to 1,335 s each on 8 vCPUs (AMD EPYC, Intel Xeon).", "HSE06 relaxation, with a search for lower states, in our DFT code, 9 runs (54 atoms): 194 to 2,039 s each on 8 vCPUs (AMD EPYC, Intel Xeon).", "HSE06 band edges of the host in our DFT code (6 atoms): 7 s on 16 vCPUs (AMD EPYC).", "HSE06 relaxation of the host's own cell in our DFT code (6 atoms): 10 s on 8 vCPUs (AMD EPYC).", "HSE06 band edges of the host in our DFT code (6 atoms): 25 s on 8 vCPUs (Intel Xeon).", "DD-RSH-CAM single point, with a search for lower states, in our DFT code, 2 runs (54 atoms): 367 to 443 s each on 8 vCPUs (AMD EPYC, Intel Xeon).", "DD-RSH-CAM relaxation, with a search for lower states, in our DFT code, 9 runs (54 atoms): 278 to 3,081 s each on 8 vCPUs (AMD EPYC, Intel Xeon).", "DD-RSH-CAM band edges of the host in our DFT code (6 atoms): 7 s on 16 vCPUs (AMD EPYC).", "DD-RSH-CAM relaxation of the host's own cell in our DFT code (6 atoms): 13 s on 8 vCPUs (AMD EPYC).", "DD-RSH-CAM band edges of the host in our DFT code (6 atoms): 30 s on 8 vCPUs (Intel Xeon).", "HSE06 single point of a reference in our DFT code, 2 runs (2 to 3 atoms): 16 to 17 s each on 8 vCPUs (AMD EPYC).", "r²SCAN+rVV10 single point, with a search for lower states, in our DFT code, 4 runs (54 atoms): 107 to 228 s each on 8 vCPUs (AMD EPYC, Intel Xeon).", "r²SCAN+rVV10 single point of a reference in our DFT code, 2 runs (2 to 3 atoms): 3 s each on 8 vCPUs (AMD EPYC).", "G₀W₀ of the host in our DFT code (6 atoms): 16 s on 16 vCPUs (AMD EPYC).", "G₀W₀ of a doped supercell in our DFT code (54 atoms): 141 s on 16 vCPUs (AMD EPYC)."]}